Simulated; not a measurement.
{"formula": "ZrV2", "space_group": "Fd-3m", "property": "sound speeds, the Debye temperature, and rough estimates of the thermal conductivity", "method": {"name": "Christoffel's equation for sound, starting from the crystal as relaxed in optB88-vdW", "program": "VASP 6.6.1", "run_in": "optB88-vdW", "by_quantity": ["Debye temperature, longitudinal speed of sound, transverse speed of sound: optB88-vdW, from the elastic constants"], "in_general": "The elastic constants, from strained cells in the ground state's own method, give the speeds and the Debye temperature. Cahill's model gives the conductivity of a glass, and Slack's formula a rough one for the crystal, with no scattering calculated and the anharmonicity guessed from Poisson's ratio. In our test on 51 measured crystals, with r²SCAN's elastic constants, Slack's was typically off by a factor of 2.6, either way. The ground state's own program gives the stresses. Our own scripts fit the elastic constants to them, and apply the published formulas."}, "values": {"longitudinal_sound_speed_of_a_polycrystal_in_km/s": 4.96, "shear_sound_speed_of_a_polycrystal_in_km/s": 1.34, "Debye_mean_of_the_sound_speeds_in_km/s": 1.52, "highest_sound_speed_in_any_direction_in_km/s": 5.07, "lowest_sound_speed_in_any_direction_in_km/s": 1.18, "acoustic_impedance_of_a_polycrystal_in_MRayl": 32.4, "Debye_temperature_from_the_elastic_constants_in_K": 178, "least_lattice_thermal_conductivity_at_300_K_by_Cahill's_model_in_W/(m_K)": 0.6, "lattice_thermal_conductivity_at_300_K_by_Slack's_formula_in_W/(m_K)": null}, "structure": {"origin_choice": 2, "cell": {"a": 7.323}, "sites": [["Zr", "8a", 0.125, 0.125, 0.125], ["V", "16d", 0.5, 0.5, 0.5]], "relaxed_in": "optB88-vdW", "starting_structure": "a measured one from the Crystallography Open Database"}, "notes_on_the_results": {"notes": ["Sound, from the elastic constants by VASP's optB88-vdW: in a polycrystal 4.96 km/s lengthwise and 1.34 in shear, from a bulk modulus of 145 GPa, a shear modulus of 11.7 GPa and a density of 6.53 g/cm³. Its acoustic impedance is 32.4 MRayl.", "The three waves' speeds in km/s are 5.07, 1.18 and 1.18 along a. Over all directions they range from 1.18 to 5.07.", "Debye temperature: 178 K, from a mean speed of 1.52 km/s, which is over the single crystal's directions and weights the slowest waves most.", "Cahill's model gives 0.60 W/(m K) at 300 K for the conductivity that its lattice would have as a glass, which is roughly the least that it could have.", "In optB88-vdW it is a metal, whose electrons carry and scatter heat, so Slack's estimate is left out."]}, "run_times": {"this_calculation": ["The learned potential PET-OMat, finite-difference Hessian to precondition DFT's relaxation, 2 runs (6 atoms): 9 s each on 4 vCPUs (Intel Xeon).", "VASP, optB88-vdW relaxation in a fixed cell for the elastic constants, 2 runs (6 atoms, 13×13×13 k-mesh): 8.6 min (2 steps) and 14 min (3 steps) on 16 vCPUs.", "Together these used 6.0 vCPU-hours."]}}